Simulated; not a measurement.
{"formula": "LaMgZn10", "space_group": "Pmmm", "property": "optical response and colour of a metal", "method": {"name": "r²SCAN", "program": "dft", "known_error": "In our tests on 21 metals, its reflectance near 633 nm missed the measured one by 4 percentage points in the median, but by 19 to 28 in copper, TiN and AuAl₂, and in an earlier test by 38 in VN."}, "notes": ["The spectrum is that of independent particles, without local fields or spin–orbit coupling. The free electrons' damping isn't calculated, but taken as 0.1 eV. The transitions between bands are smeared by 0.1 eV, and their lifetimes, which would smooth peaks and dips, are left out.", "A reflectance is a flat surface's at normal incidence, and the colour is that of its mirror reflection in daylight. They and ε are means over polarisations. The film is free-standing and has that mean ε, and the sunlight is AM1.5G. The sphere is far smaller than the wavelength, and a value for a range is a mean over photon energy.", "r²SCAN misplaces the f levels of La, so the transitions from or to them are unreliable.", "The lowest plasmon is taken as the first energy at which ε₁ rises through zero with an ε₂ under 2, or under 5 if that zero is sharp. The strongest peak of energy loss can lie far higher. Over 8 eV ε₁ often grazes zero, so the plasmon can be many eV wide, and another zero could have counted. Its energy hasn't been tested against measurement."], "values": {"unscreened_plasma_energy_of_free_electrons_eV": 5.02, "least_unscreened_plasma_energy_over_polarisations_eV": 3.93, "polarisation_of_plasmon_and_onset": "along a", "lowest_plasmon_eV": 12.06, "interband_onset_eV": null, "reflectance_percent": {"450 nm": 67, "550 nm": 69, "633 nm": 67, "650 nm": 67}, "permittivity_at_633_nm": {"ε1": -9.5, "ε2": 33}, "interband_ε2": {"0.5 eV": 61, "0.75 eV": 48, "1 eV": 49, "1.25 eV": 41, "1.5 eV": 37, "2 eV": 33, "3 eV": 15, "5 eV": 4.5}, "plasmonic_quality_−ε1/ε2_at_633_nm": 0.28, "colour_CIELAB": {"L*": 86, "a*": -1, "b*": 1, "C*": 2}, "sunlight_absorbed_by_an_opaque_piece_percent": 32, "daylight_through_a_10_nm_film_percent": 14, "width_of_hyperbolic_range_eV": 0.0, "absorption_of_a_small_sphere_in_water_um2_per_um3": {"400 to 700 nm": 11, "700 to 1350 nm": 3.6}, "mean_interband_ε2_from_800_to_2500_nm": 46}, "structure": {"cell": {"a": 4.253, "b": 5.174, "c": 9.249}, "sites": [["La", "1a", 0, 0, 0], ["Mg", "1g", 0, 0.5, 0.5], ["Zn", "1d", 0.5, 0, 0.5], ["Zn", "1f", 0.5, 0.5, 0], ["Zn", "2q", 0, 0, 0.3494], ["Zn", "2r", 0, 0.5, 0.1977], ["Zn", "4v", 0.5, 0.245, 0.2455]], "relaxed_in": "r²SCAN", "starting_structure": "a calculated one from the Alexandria database"}, "ground_state": {"method": "r²SCAN", "program": "dft", "energy_above_hull_meV_per_atom": 71, "magnetic_order": "none"}, "notes_on_the_results": {"notes": ["The free electrons' plasma energy is 5.02 eV (6.2 along a, 4.7 along b and 3.9 along c). The plasmon is given for light polarised along a, where the crystal conducts best. With the transitions between bands, the lowest plasmon lies at 12.06 eV, where that polarisation's ε₁ rises through zero and ε₂, with the free electrons' part, is 0.67.", "For light polarised along a, the ε₂ of the transitions between bands is already over 1 at 0.3 eV, the lowest energy that is looked at, so no onset is given. A clear window, in which it stays under 1 just above the plasmon, is looked for only where the plasmon lies under 5 eV.", "At 633 nm, depending on the polarisation, it reflects 63% along a, 69% along b and 68% along c, a contrast of 6 points.", "The absorption of a small sphere of it in water has no strong, clear peak between 0.5 and 5 eV, but rises to 72 μm² per μm³ by 5 eV. The sphere's plasmon needs ε₁ near −3.5 and a small ε₂.", "From 0.83 eV to 1.11 eV, ε₁ is negative for one polarisation and positive for another, and that is the widest of several such stretches. But to count as hyperbolic it has to be larger in size than ε₂ in both, and no such range is 0.05 eV wide. Within that stretch it comes nearest at 0.97 eV, where ε is −22 + 38i along a, 8.2 + 55i along b and −3.1 + 60i along c."]}, "run_times": {"this_property": ["r²SCAN single point with independent-particle optics (12 atoms, 280 k-points, 140-point k-mesh for the optics, 146 bands, k·p interpolation between the k-points): 2.0 min on 4 vCPUs (AMD EPYC)."]}}